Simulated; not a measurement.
{"material": "WNi₄ on InGaP₂(001)", "family": "metallic compounds on III–V and II–VI semiconductors", "design": {"semiconductor": "InGaP2", "face": "(001)", "contact": "WNi4"}, "name": "WNi₄ on InGaP₂(001)", "semiconductor": "InGaP2", "semiconductor_face": "(001)", "contact": "WNi4", "contact_structure": "relaxed from COD 1523560", "contact_space_group": "I4/m", "spin": "none, so any magnetic order is left out", "terminating_element": null, "segregated_element": null, "method": "Periodic cells of alternating semiconductor and contact, each with two interfaces and its own orientation of the contact, which takes the strain. The learned potential PET-MAD chose each cell's endings and arrangement. Our DFT code then relaxed all but the semiconductor's middle in r²SCAN (PAW, 480 eV). A barrier joins r²SCAN's Fermi level to the bulk's HSE06 band edges through the electrostatic potential in that middle, with spin–orbit coupling in the valence edge. It and the interface energy are means of the cell's two interfaces. The interface energy is against the bulk semiconductor and the strained contact, whose strain energy is the learned potential's, at the chemical potentials given, which are in the middle of any range that is left free, and against the pure element for any added atoms. That with no reservoir has each cell at the potentials that favour it least, of those that the two crystals allow with the difference between the two mixed elements held as given. A relaxation has settled once its forces are under 0.12 eV/Å and the next step promises under 0.03 eV, or once they are under 0.35 eV/Å and two steps have gained under 0.03 eV.", "check_against_measurements": {"summary": "This method failed its comparison with measurements on such contacts. Against 47 published barriers of cleanly laid contacts on III–V crystals, nearly all pure metals and two on an antimony-covered face, it was 0.30 eV off (root mean square), and 0.19 eV too low on average. The difference between two contacts on one crystal was 0.22 eV off, which is worse than the 0.17 eV of predicting none, though the difference between two semiconductors under one metal did beat that. These compounds, the ordered alloys and interface energies are unchecked. So these values are this method's, and aren't known to be a real contact's.", "properties": {}}, "notes": ["every interface is clean and at 0 K; the search lets the outer 3 to 4 Å of each crystal mix, which for a reactive metal can take up most or all of the contact, as that may be only 11 Å thick", "the search is short and can miss the lowest arrangement, and the barriers have no image lowering or band bending", "the k-mesh is shifted to leave out the zone's centre, so states at a band's very edge aren't sampled; a negative barrier means that the Fermi level lies in the band, and its size is rough", "VASP supplied the band edges' small steps from the k-mesh to the true extrema, and the spin–orbit shift", "the two mixed elements' chemical potentials differ as the energies of formation of InP and GaP do, or as nearly as the contact allows", "InGaP₂ is an ordered crystal, which stands for the alloy with equal parts"], "caution": "Some of these results are doubtful; see the notes after them.", "electron_barrier_eV": 0.71, "hole_barrier_eV": 1.02, "hse06_band_gap_eV": 1.73, "interface_energy_J_per_m2": -0.07, "interface_energy_with_no_reservoir_J_per_m2": 0.26, "values_are": "means over the cells", "cells_without_a_result": 0, "barrier_standard_error_eV": 0.14, "barrier_standard_error_is": "from the 0.14 eV by which such a contact's cells usually scatter", "chemical_potentials_against_the_elements_eV": {"In": -0.35, "Ga": -0.64, "P": -0.35, "W": -0.15, "Ni": -0.04}, "cells": [{"contact_face": "(110)", "contact_strains_percent": [-0.4, -2.4], "area_angstrom2": 96.1, "formula": "Ga24In24Ni114P56W21", "electron_barrier_eV": 0.71, "hole_barrier_eV": 1.02, "interface_energy_J_per_m2": -0.07, "k_mesh": [4, 2, 1], "largest_force_eV_per_angstrom": 0.058, "relaxation_settled": true, "thickest_mixed_layer_angstrom": 2.3, "contact_atoms": 135, "contact_atoms_over_3.6_angstrom_from_the_semiconductors": 76, "structure_from_the_learned_potential": {"lattice_angstrom": [[-8.004, 0.0, 0.0], [-4.002, -12.006, 0.0], [-1.922, 2.14, 39.378]], "species": ["W", "W", "W", "W", "W", "W", "W", "Ni", "Ni", "Ni", "Ni", "Ni", "Ni", "Ni", "Ni", "Ni", "Ni", "Ni", "Ni", "Ni", "Ni", "Ni", "Ni", "Ni", "Ni", "Ni", "Ni", "Ni", "Ni", "Ni", "Ni", "Ni", "Ni", "P", "P", "P", "P", "Ni", "P", "P", "Ni", "P", "Ni", "In", "In", "In", "In", "In", "In", "P", "P", "P", "P", "P", "P", "Ga", "Ga", "Ga", "Ga", "Ga", "Ga", "P", "P", "P", "P", "P", "P", "In", "In", "In", "In", "In", "In", "P", "P", "P", "P", "P", "P", "Ga", "Ga", "Ga", "Ga", "Ga", "Ga", "P", "P", "P", "P", "P", "P", "In", "In", "In", "In", "In", "In", "P", "P", "P", "P", "P", "P", "Ga", "Ga", "Ga", "Ga", "Ga", "Ga", "P", "P", "P", "P", "P", "P", "In", "In", "In", "In", "In", "In", "P", "P", "P", "P", "P", "P", "Ga", "Ga", "Ga", "Ga", "Ga", "Ni", "Ni", "Ga", "P", "P", "P", "P", "P", "P", "Ni", "Ni", "Ni", "Ni", "Ni", "Ni", "P", "Ni", "Ni", "Ni", "Ni", "Ni", "Ni", "Ni", "Ni", "Ni", "Ni", "Ni", "Ni", "Ni", "Ni", "Ni", "Ni", "Ni", "Ni", "Ni", "Ni", "Ni", "W", "W", "W", "W", "W", "W", "W", "Ni", "Ni", "Ni", "Ni", "Ni", "Ni", "Ni", "Ni", "Ni", "Ni", "Ni", "Ni", "Ni", "Ni", "Ni", "Ni", "Ni", "Ni", "Ni", "Ni", "Ni", "Ni", "Ni", "Ni", "Ni", "Ni", "Ni", "Ni", "W", "W", "W", "W", "W", "W", "W", "Ni", "Ni", "Ni", "Ni", "Ni", "Ni", "Ni", "Ni", "Ni", "Ni", "Ni", "Ni", "Ni", "Ni", "Ni", "Ni", "Ni", "Ni", "Ni", "Ni", "Ni", "Ni", "Ni", "Ni", "Ni", "Ni", "Ni", "Ni"], "cartesian_positions_angstrom": [[-4.553, -7.375, -15.706], [-4.552, -0.525, -15.707], [-4.552, -10.817, -15.701], [-4.561, -3.952, -15.694], [-8.554, -9.099, -15.695], [-8.548, -2.24, -15.676], [-8.552, -5.664, -15.672], [-6.946, -0.532, -14.868], [-6.949, -7.38, -14.86], [-6.942, -10.812, -14.858], [-2.945, -2.239, -14.852], [-10.951, -9.1, -14.852], [-2.95, -5.659, -14.84], [-6.949, -3.954, -14.819], [-5.38, -9.081, -14.072], [-9.372, -10.828, -14.066], [-9.372, -7.382, -14.058], [-5.391, -2.23, -14.051], [-1.353, -3.944, -14.039], [-1.357, -0.529, -14.045], [-5.391, -5.679, -14.038], [-3.728, -10.856, -13.251], [-3.725, -0.517, -13.25], [-3.754, -3.931, -13.231], [-7.74, -9.076, -13.23], [-3.724, -7.375, -13.22], [-7.712, -5.706, -13.16], [-7.701, -2.221, -13.146], [-6.153, -10.789, -12.282], [-2.113, -5.632, -12.273], [-2.109, -2.222, -12.256], [-10.101, -9.124, -12.239], [-6.103, -0.492, -12.106], [-4.402, -9.098, -12.139], [-4.446, -2.207, -12.102], [-4.43, -5.653, -12.1], [-8.431, -10.826, -12.076], [-6.13, -7.495, -12.038], [-8.495, -3.961, -12.014], [-8.582, -7.405, -12.006], [-6.131, -3.999, -12.001], [-0.537, -0.51, -11.967], [-4.084, -10.741, -10.725], [-6.228, -9.263, -10.043], [-6.09, -2.263, -9.975], [-6.068, -5.884, -9.946], [-1.994, -5.93, -9.826], [-9.833, -10.023, -9.836], [-2.023, -2.054, -9.802], [-4.088, -10.083, -8.496], [-4.08, -2.011, -8.33], [-4.045, -5.984, -8.339], [-7.991, -2.013, -8.312], [-7.995, -5.964, -8.29], [-7.92, -9.944, -8.271], [-8.012, -7.962, -6.962], [-8.008, -3.983, -6.979], [-4.003, -8.036, -7.121], [-3.999, -3.999, -6.997], [-7.98, -12.022, -7.015], [-0.0, 0.019, -7.056], [-10.04, -8.01, -5.734], [-2.004, -3.999, -5.701], [-5.972, -8.011, -5.734], [-5.998, -4.002, -5.702], [-10.003, -11.992, -5.741], [-5.981, -12.012, -5.723], [-10.005, -10.005, -4.164], [-2.001, -6.003, -4.164], [-6.003, -10.005, -4.164], [-6.003, -6.003, -4.164], [-6.003, -2.001, -4.164], [-2.001, -2.001, -4.164], [-8.004, -10.005, -2.616], [-8.004, -6.003, -2.616], [-4.002, -10.005, -2.616], [-4.002, -6.003, -2.616], [-4.002, -2.001, -2.616], [-8.004, -2.001, -2.616], [-8.004, -8.004, -1.308], [-8.004, -4.002, -1.308], [-4.002, -8.004, -1.308], [-4.002, -4.002, -1.308], [-8.004, -12.006, -1.308], [0.0, 0.0, -1.308], [-10.005, -8.004, 0.0], [-2.001, -4.002, 0.0], [-6.003, -8.004, 0.0], [-6.003, -4.002, 0.0], [-10.005, -12.006, 0.0], [-6.003, -12.006, 0.0], [-10.005, -10.005, 1.549], [-2.001, -6.003, 1.549], [-6.003, -10.005, 1.549], [-6.003, -6.003, 1.549], [-6.003, -2.001, 1.549], [-2.001, -2.001, 1.549], [-8.004, -10.005, 3.098], [-8.004, -6.003, 3.098], [-4.002, -10.005, 3.098], [-4.002, -6.003, 3.098], [-4.002, -2.001, 3.098], [-8.004, -2.001, 3.098], [-8.004, -8.004, 4.406], [-8.004, -4.002, 4.406], [-4.002, -8.004, 4.406], [-4.002, -4.002, 4.406], [-8.004, -12.006, 4.406], [0.0, 0.0, 4.406], [-9.986, -8.072, 5.721], [-2.03, -4.0, 5.714], [-6.019, -8.003, 5.685], [-5.979, -3.972, 5.733], [-9.963, -12.007, 5.732], [-6.037, -12.0, 5.724], [-2.06, -6.042, 7.189], [-6.042, -6.007, 7.213], [-6.104, -9.971, 7.254], [-2.116, -1.998, 7.276], [-5.814, -1.97, 7.318], [-9.816, -10.051, 7.344], [-3.987, -10.049, 8.621], [-7.976, -1.98, 8.656], [-8.066, -5.978, 8.729], [-4.044, -6.132, 8.77], [-7.899, -10.097, 9.093], [-3.944, -1.89, 9.266], [-4.462, -11.99, 9.841], [-8.225, -3.949, 9.915], [-4.088, -8.176, 10.032], [-4.046, -4.18, 10.161], [-8.052, -7.932, 10.135], [-7.135, -11.863, 10.421], [-5.694, -1.743, 10.837], [-2.018, -1.817, 11.517], [-10.657, -11.945, 11.739], [-6.591, -3.659, 11.749], [-6.374, -6.995, 11.842], [-10.392, -8.617, 11.801], [-2.467, -5.276, 11.896], [-6.503, -10.359, 11.908], [-8.908, -10.381, 11.999], [-4.856, -11.876, 12.13], [-8.84, -3.731, 12.148], [-4.887, -5.215, 12.14], [-8.888, -6.969, 12.17], [-4.92, -8.688, 12.171], [-4.496, -1.781, 12.629], [-7.298, -1.806, 12.882], [-7.304, -8.665, 13.066], [-3.216, -3.508, 13.034], [-3.223, -0.087, 13.064], [-7.221, -5.317, 13.095], [-11.213, -10.295, 13.073], [-3.284, -6.98, 13.067], [-5.641, -0.133, 13.787], [-5.637, -3.457, 13.811], [-1.603, -1.808, 13.93], [-9.629, -8.664, 13.934], [-5.636, -10.366, 13.948], [-5.624, -6.977, 13.942], [-9.638, -5.259, 13.946], [-8.029, -0.085, 14.653], [-8.029, -3.528, 14.665], [-8.059, -10.402, 14.712], [-4.053, -5.222, 14.696], [-8.045, -6.965, 14.736], [-4.046, -8.672, 14.737], [-4.02, -1.801, 14.759], [-6.471, -1.799, 15.515], [-6.434, -5.234, 15.547], [-10.438, -10.39, 15.547], [-2.412, -0.086, 15.565], [-2.45, -6.956, 15.558], [-2.414, -3.53, 15.557], [-6.453, -8.676, 15.567], [-4.834, -3.512, 16.328], [-0.812, -1.809, 16.351], [-4.834, -0.103, 16.338], [-4.831, -6.949, 16.356], [-8.821, -5.238, 16.354], [-4.818, -10.39, 16.364], [-8.835, -8.678, 16.356], [-7.244, -3.519, 17.168], [-3.234, -1.811, 17.189], [-7.247, -0.1, 17.174], [-7.243, -6.95, 17.186], [-3.249, -5.233, 17.183], [-7.251, -10.394, 17.191], [-3.242, -8.676, 17.187], [-5.644, -5.231, 17.965], [-1.638, -3.526, 17.97], [-5.649, -1.811, 17.949], [-5.644, -8.673, 17.972], [-9.647, -6.952, 17.968], [-1.638, -0.097, 17.977], [-9.648, -10.395, 17.969], [-8.062, -5.237, 18.795], [-4.063, -3.521, 18.795], [-8.064, -1.813, 18.796], [-8.066, -8.671, 18.796], [-4.063, -6.954, 18.795], [-4.063, -0.103, 18.798], [-4.06, -10.39, 18.799], [-6.455, -6.953, 19.617], [-2.455, -5.238, 19.619], [-6.456, -3.522, 19.613], [-6.457, -10.389, 19.621], [-10.457, -8.671, 19.618], [-2.451, -1.812, 19.627], [-6.456, -0.101, 19.614], [-4.848, -5.237, 20.44], [-8.85, -3.526, 20.444], [-4.847, -1.813, 20.439], [-4.848, -8.672, 20.44], [-8.85, -6.953, 20.439], [-0.846, -0.099, 20.444], [-8.85, -10.392, 20.44], [-7.269, -5.237, 21.265], [-3.265, -3.525, 21.276], [-7.27, -1.813, 21.266], [-7.269, -8.673, 21.263], [-3.266, -6.954, 21.266], [-3.264, -0.1, 21.275], [-11.27, -10.391, 21.264], [-5.666, -6.954, 22.052], [-9.671, -5.238, 22.058], [-5.666, -3.522, 22.054], [-5.667, -10.391, 22.053], [-9.666, -8.674, 22.052], [-1.666, -1.813, 22.064], [-5.666, -0.104, 22.054], [-8.086, -6.956, 22.878], [-4.084, -5.238, 22.891], [-8.092, -3.522, 22.89], [-8.083, -10.394, 22.888], [-4.085, -8.672, 22.88], [-4.084, -1.813, 22.894], [-0.086, -0.104, 22.885]]}, "structure_relaxed_in_r2scan": {"lattice_angstrom": [[-8.004, 0.0, 0.0], [-4.002, -12.006, 0.0], [-1.918, 2.134, 39.387]], "species": ["W", "W", "W", "W", "W", "W", "W", "Ni", "Ni", "Ni", "Ni", "Ni", "Ni", "Ni", "Ni", "Ni", "Ni", "Ni", "Ni", "Ni", "Ni", "Ni", "Ni", "Ni", "Ni", "Ni", "Ni", "Ni", "Ni", "Ni", "Ni", "Ni", "Ni", "P", "P", "P", "P", "Ni", "P", "P", "Ni", "P", "Ni", "In", "In", "In", "In", "In", "In", "P", "P", "P", "P", "P", "P", "Ga", "Ga", "Ga", "Ga", "Ga", "Ga", "P", "P", "P", "P", "P", "P", "In", "In", "In", "In", "In", "In", "P", "P", "P", "P", "P", "P", "Ga", "Ga", "Ga", "Ga", "Ga", "Ga", "P", "P", "P", "P", "P", "P", "In", "In", "In", "In", "In", "In", "P", "P", "P", "P", "P", "P", "Ga", "Ga", "Ga", "Ga", "Ga", "Ga", "P", "P", "P", "P", "P", "P", "In", "In", "In", "In", "In", "In", "P", "P", "P", "P", "P", "P", "Ga", "Ga", "Ga", "Ga", "Ga", "Ni", "Ni", "Ga", "P", "P", "P", "P", "P", "P", "Ni", "Ni", "Ni", "Ni", "Ni", "Ni", "P", "Ni", "Ni", "Ni", "Ni", "Ni", "Ni", "Ni", "Ni", "Ni", "Ni", "Ni", "Ni", "Ni", "Ni", "Ni", "Ni", "Ni", "Ni", "Ni", "Ni", "Ni", "W", "W", "W", "W", "W", "W", "W", "Ni", "Ni", "Ni", "Ni", "Ni", "Ni", "Ni", "Ni", "Ni", "Ni", "Ni", "Ni", "Ni", "Ni", "Ni", "Ni", "Ni", "Ni", "Ni", "Ni", "Ni", "Ni", "Ni", "Ni", "Ni", "Ni", "Ni", "Ni", "W", "W", "W", "W", "W", "W", "W", "Ni", "Ni", "Ni", "Ni", "Ni", "Ni", "Ni", "Ni", "Ni", "Ni", "Ni", "Ni", "Ni", "Ni", "Ni", "Ni", "Ni", "Ni", "Ni", "Ni", "Ni", "Ni", "Ni", "Ni", "Ni", "Ni", "Ni", "Ni"], "cartesian_positions_angstrom": [[-4.568, -7.37, -15.705], [-4.564, -0.522, -15.709], [-4.562, -10.811, -15.706], [-4.577, -3.946, -15.698], [-8.565, -9.092, -15.699], [-8.557, -2.232, -15.681], [-8.56, -5.658, -15.677], [-6.959, -0.525, -14.852], [-6.965, -7.377, -14.839], [-6.961, -10.806, -14.856], [-2.962, -2.234, -14.85], [-10.966, -9.094, -14.853], [-2.966, -5.649, -14.838], [-6.965, -3.946, -14.801], [-5.391, -9.084, -14.079], [-9.382, -10.816, -14.07], [-9.387, -7.375, -14.069], [-5.407, -2.221, -14.052], [-1.362, -3.937, -14.056], [-1.368, -0.525, -14.064], [-5.408, -5.667, -14.046], [-3.74, -10.848, -13.26], [-3.745, -0.518, -13.263], [-3.772, -3.923, -13.254], [-7.754, -9.073, -13.229], [-3.739, -7.367, -13.242], [-7.731, -5.696, -13.162], [-7.714, -2.204, -13.138], [-6.148, -10.792, -12.284], [-2.127, -5.618, -12.27], [-2.12, -2.232, -12.252], [-10.093, -9.119, -12.212], [-6.089, -0.458, -12.045], [-4.39, -9.083, -12.148], [-4.435, -2.21, -12.104], [-4.416, -5.645, -12.114], [-8.403, -10.826, -12.089], [-6.138, -7.492, -12.014], [-8.507, -3.951, -12.026], [-8.572, -7.401, -12.018], [-6.14, -3.999, -11.973], [-0.553, -0.498, -11.988], [-4.059, -10.742, -10.746], [-6.196, -9.259, -10.054], [-6.078, -2.251, -9.984], [-6.052, -5.85, -9.961], [-1.984, -5.954, -9.837], [-9.824, -10.177, -9.843], [-2.014, -1.983, -9.813], [-4.087, -10.083, -8.488], [-4.072, -2.006, -8.33], [-4.04, -5.998, -8.339], [-7.986, -2.017, -8.312], [-7.984, -5.975, -8.296], [-7.908, -9.963, -8.29], [-8.014, -7.978, -6.975], [-8.008, -3.991, -6.989], [-3.993, -8.054, -7.123], [-3.983, -4.006, -7.012], [-7.971, -12.028, -7.011], [-0.002, 0.021, -7.057], [-10.034, -8.007, -5.726], [-1.998, -4.0, -5.695], [-5.974, -8.014, -5.733], [-5.994, -4.003, -5.71], [-10.001, -11.991, -5.736], [-5.982, -12.014, -5.711], [-10.005, -10.005, -4.164], [-2.001, -6.003, -4.164], [-6.003, -10.005, -4.164], [-6.003, -6.003, -4.164], [-6.003, -2.001, -4.164], [-2.001, -2.001, -4.164], [-8.004, -10.005, -2.616], [-8.004, -6.003, -2.616], [-4.002, -10.005, -2.616], [-4.002, -6.003, -2.616], [-4.002, -2.001, -2.616], [-8.004, -2.001, -2.616], [-8.004, -8.004, -1.308], [-8.004, -4.002, -1.308], [-4.002, -8.004, -1.308], [-4.002, -4.002, -1.308], [-8.004, -12.006, -1.308], [0.0, 0.0, -1.308], [-10.005, -8.004, 0.0], [-2.001, -4.002, 0.0], [-6.003, -8.004, 0.0], [-6.003, -4.002, 0.0], [-10.005, -12.006, 0.0], [-6.003, -12.006, 0.0], [-10.005, -10.005, 1.549], [-2.001, -6.003, 1.549], [-6.003, -10.005, 1.549], [-6.003, -6.003, 1.549], [-6.003, -2.001, 1.549], [-2.001, -2.001, 1.549], [-8.004, -10.005, 3.098], [-8.004, -6.003, 3.098], [-4.002, -10.005, 3.098], [-4.002, -6.003, 3.098], [-4.002, -2.001, 3.098], [-8.004, -2.001, 3.098], [-8.004, -8.004, 4.406], [-8.004, -4.002, 4.406], [-4.002, -8.004, 4.406], [-4.002, -4.002, 4.406], [-8.004, -12.006, 4.406], [0.0, 0.0, 4.406], [-9.986, -8.076, 5.723], [-2.029, -4.004, 5.703], [-6.018, -7.998, 5.683], [-5.976, -3.966, 5.732], [-9.964, -11.995, 5.723], [-6.036, -12.002, 5.719], [-2.059, -6.041, 7.193], [-6.034, -6.004, 7.222], [-6.103, -9.97, 7.253], [-2.117, -2.01, 7.272], [-5.825, -1.959, 7.313], [-9.818, -10.052, 7.364], [-3.996, -10.053, 8.638], [-7.986, -1.959, 8.638], [-8.068, -5.952, 8.739], [-4.039, -6.131, 8.782], [-7.892, -10.09, 9.087], [-3.947, -1.897, 9.204], [-4.52, -11.997, 9.851], [-8.236, -3.902, 9.918], [-4.097, -8.178, 10.049], [-4.107, -4.151, 10.149], [-8.07, -7.914, 10.129], [-7.22, -11.922, 10.419], [-5.626, -1.662, 10.871], [-2.001, -1.829, 11.529], [-10.687, -11.944, 11.781], [-6.581, -3.635, 11.758], [-6.361, -6.988, 11.861], [-10.36, -8.625, 11.815], [-2.496, -5.285, 11.926], [-6.529, -10.371, 11.931], [-8.926, -10.41, 12.042], [-4.873, -11.881, 12.143], [-8.839, -3.737, 12.148], [-4.866, -5.199, 12.136], [-8.889, -6.955, 12.156], [-4.954, -8.71, 12.156], [-4.484, -1.798, 12.671], [-7.276, -1.809, 12.91], [-7.318, -8.657, 13.058], [-3.206, -3.509, 13.068], [-3.221, -0.102, 13.086], [-7.205, -5.313, 13.088], [-11.227, -10.28, 13.069], [-3.292, -7.004, 13.06], [-5.646, -0.122, 13.815], [-5.638, -3.466, 13.83], [-1.578, -1.804, 13.935], [-9.627, -8.658, 13.946], [-5.636, -10.366, 13.962], [-5.621, -6.982, 13.953], [-9.635, -5.264, 13.954], [-8.012, -0.077, 14.65], [-8.011, -3.534, 14.664], [-8.051, -10.397, 14.704], [-4.038, -5.23, 14.692], [-8.029, -6.957, 14.725], [-4.032, -8.672, 14.735], [-4.002, -1.796, 14.776], [-6.462, -1.796, 15.539], [-6.425, -5.242, 15.557], [-10.428, -10.382, 15.559], [-2.403, -0.082, 15.575], [-2.442, -6.955, 15.566], [-2.404, -3.529, 15.567], [-6.446, -8.676, 15.572], [-4.834, -3.516, 16.321], [-0.812, -1.807, 16.347], [-4.832, -0.094, 16.337], [-4.833, -6.95, 16.357], [-8.826, -5.241, 16.352], [-4.822, -10.385, 16.367], [-8.833, -8.674, 16.354], [-7.239, -3.52, 17.162], [-3.23, -1.809, 17.182], [-7.244, -0.094, 17.168], [-7.239, -6.944, 17.182], [-3.246, -5.232, 17.177], [-7.248, -10.389, 17.186], [-3.237, -8.675, 17.182], [-5.632, -5.232, 17.98], [-1.628, -3.523, 17.986], [-5.639, -1.809, 17.965], [-5.632, -8.672, 17.986], [-9.638, -6.951, 17.983], [-1.628, -0.098, 17.995], [-9.638, -10.391, 17.982], [-8.052, -5.236, 18.804], [-4.051, -3.518, 18.8], [-8.054, -1.813, 18.801], [-8.054, -8.668, 18.801], [-4.052, -6.953, 18.804], [-4.051, -0.104, 18.804], [-4.052, -10.387, 18.808], [-6.455, -6.952, 19.627], [-2.454, -5.236, 19.626], [-6.455, -3.521, 19.619], [-6.457, -10.389, 19.629], [-10.457, -8.671, 19.626], [-2.451, -1.812, 19.636], [-6.457, -0.1, 19.621], [-4.856, -5.236, 20.442], [-8.858, -3.526, 20.448], [-4.857, -1.812, 20.441], [-4.857, -8.67, 20.444], [-8.86, -6.954, 20.443], [-0.853, -0.098, 20.449], [-8.859, -10.39, 20.442], [-7.278, -5.236, 21.263], [-3.276, -3.524, 21.275], [-7.279, -1.812, 21.263], [-7.279, -8.67, 21.258], [-3.275, -6.954, 21.265], [-3.274, -0.099, 21.274], [-11.278, -10.389, 21.262], [-5.666, -6.953, 22.068], [-9.671, -5.239, 22.074], [-5.669, -3.522, 22.071], [-5.666, -10.39, 22.067], [-9.668, -8.674, 22.069], [-1.665, -1.814, 22.079], [-5.668, -0.103, 22.068], [-8.084, -6.955, 22.889], [-4.083, -5.235, 22.903], [-8.091, -3.523, 22.905], [-8.08, -10.394, 22.895], [-4.082, -8.673, 22.896], [-4.08, -1.812, 22.907], [-0.085, -0.103, 22.898]]}}], "notes_on_the_results": {"notes": ["in cell 1 the two interfaces together are rich in the semiconductor's anions, as the search could choose among a face's endings and add atoms; a real contact with fewer to draw on could have another barrier", "in its cell the two crystals have mixed, so the interface isn't abrupt: the barrier there is that of the mixed layer found, and not of the contact's own crystal and face, and the interface energy includes the heat of that reaction, as far as this thin cell and short search let it go", "the search could add or remove atoms at the chemical potentials given, as if from a reservoir, and the interface energy includes what that gained; had the two crystals been their only source, with pure elements left over or the alloy's proportions shifted, the same cells would give 0.26 J/m², or less if those elements reacted in turn", "along (001) this ordered alloy is a stack of pure planes, and the search tried only three of each face's four endings, so which parent compound's layer meets the contact, and a surplus of up to a plane, may come from that limit or from only a slight preference"]}, "run_times": ["structure search with the learned potential PET-MAD, 8 runs (144 to 239 atoms): 969 to 1,414 s each on 16 vCPUs (AMD EPYC).", "r²SCAN relaxation in our DFT code (239 atoms): 307 s on 60 vCPUs (AMD EPYC).", "r²SCAN single point in our DFT code (239 atoms): 868 s on 60 vCPUs (AMD EPYC)."]}